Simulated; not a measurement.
{"subject": "Diffusion of one Mo adatom at a B step (with a triangular microfacet) of Al(111)", "series": ["Adatoms at a B step (with a triangular microfacet) of Al(111), in which the adatom changes", "Mo adatoms at a B step (with a triangular microfacet) of metals' close-packed faces, in which the substrate's metal changes"], "substrate": "The cell has Al₉₆ and one adatom, in 11.28 × 13.23 Å at 90°, and is 25.3 Å high. It was cut from the fcc crystal (a = 3.990 Å in r²SCAN+rVV10), with close-packed rows along x, and its lowest 48 atoms are held. The slab is the vicinal (3 3 2) face, whose straight steps have no kinks and lie only five or six rows apart. The clean slab was relaxed in each semilocal method, also from one random shake, which found nothing lower by over 0.02 eV. No other reconstruction was tried, whatever the real face does.", "method": {"r²SCAN+rVV10": "Plane-wave PAW in the DFT code, with a cutoff of 450 eV (the middle of a smooth one), 3 × 3 k-points centred on Γ, Gaussian smearing of 0.15 eV extrapolated to zero, and a dipole correction. Spin is collinear, with a free moment. Each site and saddle is converged to 0.03 eV/Å on DFT's own forces, and each saddle's DFT curvature along its path is negative or nearly zero, unless a doubt says otherwise. Forces had an SCF tolerance of 1e-6 eV an atom, which is looser than the default. Each energy had the default, and the program's search for lower electronic states.", "PBEsol": "Converged in the same way at its own lattice constant (+0.6%), with a cutoff of 420 eV. r²SCAN+rVV10's points didn't give its barriers, so it had a search of its own, from those paths.", "RPBE": "Converged in the same way at its own lattice constant (+1.9%), with a cutoff of 420 eV. It had a search of its own, from r²SCAN+rVV10's paths. Its search took in a site that another search had found, and that proved lower in this method.", "search": "The learned potential PET-MAD-S v1.6.0 and then PET-OMat-S v1.0.0, corrected to this case's 52 r²SCAN+rVV10 points, proposed the structures. From 18 unlike places it found 6 sites and traced 5 paths between sites. Exchange with the surface's atoms isn't covered. Every energy here is DFT's, but which sites a saddle joins, and the stability of each point in other directions, rest on that corrected potential.", "left_out": "The energies have no zero-point or thermal part, and no spin–orbit coupling. The cell is neutral, and the surface has no defects but those named."}, "known_errors": ["Against 5 measured barriers along steps, r²SCAN+rVV10's median error is 35% (0.27 eV), and against 10 measured Ehrlich–Schwoebel barriers it is 0.15 eV (120% of their mean size), with 0.68 eV the worst. PBEsol's are 39% and 136%, and RPBE's 30% and 98%. Always guessing the median measured value would err by 18% and 0.05 eV (44%), so both miss our marks. It was noticed afterwards that one measured descent probably counts from a trap at the step's brink. Counted so, r²SCAN+rVV10's median error falls to 0.10 eV (85%), which still misses. Real steps have kinks, at which descent can be easier. On flat faces, mostly of metals, r²SCAN+rVV10's barriers have a median error of 26% against 87 measurements, which misses our mark of 20%.", "Against 26 measured adsorption energies of metal atoms, nearly all on metals, r²SCAN+rVV10's median error is 26% (0.53 eV; always guessing the measured median gives 15%), and it binds too strongly in 21. That misses our mark of 10%.", "A harder search from other starts, begun on another potential, was made for 7 random cases of this sort (1 slower one had not ended, and may do worse). It changed none of 27 barriers by over 0.03 eV, and 1 more had a value in only one of the searches. Rearranged structures are only met by chance, and it met one over 0.1 eV below the usual search's lowest in none of those cases.", "In 4 random cases at steps, one more layer with a finer k-mesh and more vacuum changed barriers by a mean of 0.02 eV (4% of their mean size) and at most 0.05 eV, and adsorption energies by a mean of 0.01 eV (1% or less of their mean size) and at most 0.01 eV. It changed one case's Ehrlich–Schwoebel barriers by more, from +0.09 to -0.06 eV by a hop, and from -0.07 to -0.16 by exchange. Wider terraces weren't tried. "], "meanings": "An adsorption energy is from the clean slab and the free atom, and is negative where the atom binds. The terrace's hop runs along the step, between the first and second rows behind the edge's own. A barrier for descending counts from the lowest site at the brink, or from the terrace's if the brink has none. An Ehrlich–Schwoebel barrier is the descent's saddle less that of the terrace's hop. In an exchange the adatom takes the place of an atom of the edge, and pushes it out to the step's foot. Exchange on the terrace and along the foot isn't covered, though on some (100) faces it is the terrace's easier move.", "doubts": ["Some of these results are doubtful; see the notes after them."], "energies_eV": {"barrier for hopping on the terrace": {"r²SCAN+rVV10": 0.155}, "barrier for hopping along the step's foot": {"r²SCAN+rVV10": 0.185, "PBEsol": 0.248, "RPBE": 0.225}, "energy at the step's foot, from the terrace": {"r²SCAN+rVV10": -1.45, "PBEsol": -1.57, "RPBE": -1.39}, "adsorption energy at the step's foot": {"r²SCAN+rVV10": -4.014, "PBEsol": -5.246, "RPBE": -4.037}, "adsorption energy in the rearranged structure": {"r²SCAN+rVV10": -5.399}}, "not_found": ["The barrier for hopping on the terrace isn't given in PBEsol, as PBEsol's lowest route runs below the site from which it starts, by 0.28 eV on the corrected potential, so the atom may be trapped on the way. That route's top lies 0.24 eV above the site.", "The barrier for hopping on the terrace isn't given in RPBE, as RPBE's lowest route runs below the site from which it starts, by 0.38 eV on the corrected potential, so the atom may be trapped on the way. That route's top lies 0.16 eV above the site.", "Nor is any Ehrlich–Schwoebel barrier given in PBEsol and RPBE, as those count from the terrace's saddle.", "r²SCAN+rVV10 has no barrier for descending by a hop, as the paths that were tried lead down into a rearranged structure.", "PBEsol has no barrier for descending by a hop, as the paths that were tried lead down into a rearranged structure.", "RPBE has no barrier for descending by a hop, as the paths that were tried lead down into a rearranged structure."], "agreement_between_methods": ["The barrier for hopping along the step's foot spans 0.063 eV among these 3 methods, or 29% of their mean size.", "The adsorption energy at the step's foot spans 1.232 eV among these 3 methods, or 28% of their mean size.", "They agree on the sign of each energy that more than one of them gives."], "sites_and_saddles_in_r²SCAN+rVV10": {"terrace site": {"nearest_neighbours_A": "2 Al at 2.50, 1 Al at 2.70, 1 Al at 2.79", "distance_beyond_the_edge's_row_A": -4.72, "height_over_the_edge's_row_A": 1.8, "most_displaced_atom_of_the_slab": "Al, by 0.32 Å", "adatom's_Hirshfeld_moment_muB": 2.76, "cell's_moment_muB": 2.75, "change_in_the_work_function_eV": -0.26, "atoms_around_the_adatom_A": "Mo 0.00 0.00 0.00; Al 1.62 0.25 -1.90; Al -1.62 0.25 -1.89; Al 0.00 2.44 -1.15; Al 0.00 -2.03 -1.91; Al 2.89 2.63 -1.35; Al -2.89 2.63 -1.35; Al 0.00 1.51 -3.92"}, "saddle on the terrace": {"energy_over_the_terrace_site_eV": 0.155, "nearest_neighbours_A": "1 Al at 2.54, 1 Al at 2.60, 1 Al at 2.63", "distance_beyond_the_edge's_row_A": -3.11, "height_over_the_edge's_row_A": 1.93, "most_displaced_atom_of_the_slab": "Al, by 0.21 Å", "adatom's_Hirshfeld_moment_muB": 3.4, "cell's_moment_muB": 3.57, "change_in_the_work_function_eV": -0.3, "adatom's_rough_share_of_the_motion_along_the_path": 0.59, "atoms_around_the_adatom_A": "Mo 0.00 0.00 0.00; Al -1.26 1.15 -1.88; Al 0.33 -1.38 -2.17; Al 1.75 1.01 -1.68; Al -2.49 -1.31 -2.05; Al 0.28 3.34 -1.29; Al 3.16 -1.34 -2.17"}, "site at the step's foot": {"energy_over_the_terrace_site_eV": -1.45, "nearest_neighbours_A": "1 Al at 2.47, 1 Al at 2.54, 1 Al at 2.55, 1 Al at 2.67, 1 Al at 2.70, 1 Al at 2.75", "distance_beyond_the_edge's_row_A": 2.1, "height_over_the_edge's_row_A": -0.47, "most_displaced_atom_of_the_slab": "Al, by 0.40 Å", "adatom's_Hirshfeld_moment_muB": 1.26, "cell's_moment_muB": 1.42, "change_in_the_work_function_eV": -0.02, "atoms_around_the_adatom_A": "Mo 0.00 0.00 0.00; Al -0.69 -0.89 -2.20; Al 0.86 1.76 -1.62; Al 0.92 -2.36 0.29; Al -1.91 -1.86 0.05; Al -1.95 1.40 -1.23; Al 2.08 -0.72 -1.64; Al 0.80 -3.28 -2.41; Al -3.53 -0.81 -2.04"}, "saddle along the step's foot": {"energy_over_the_terrace_site_eV": -1.266, "nearest_neighbours_A": "1 Al at 2.45, 1 Al at 2.53, 1 Al at 2.56, 1 Al at 2.58, 1 Al at 2.67, 1 Al at 2.82", "distance_beyond_the_edge's_row_A": 1.72, "height_over_the_edge's_row_A": -0.57, "most_displaced_atom_of_the_slab": "Al, by 0.81 Å", "adatom's_Hirshfeld_moment_muB": 0.41, "cell's_moment_muB": 0.44, "change_in_the_work_function_eV": 0.02, "adatom's_rough_share_of_the_motion_along_the_path": 0.25, "atoms_around_the_adatom_A": "Mo 0.00 0.00 0.00; Al -1.09 -0.49 -2.14; Al 0.48 -2.33 0.88; Al 0.54 2.09 -1.38; Al 1.83 -0.37 -1.77; Al -2.17 -1.55 0.15; Al -2.17 1.62 -0.79; Al 0.41 -2.78 -2.00; Al 3.14 -1.74 0.28; Al 0.43 0.79 -4.05; Al 3.36 2.00 -1.39"}, "rearranged structure": {"energy_over_the_terrace_site_eV": -2.835, "nearest_neighbours_A": "1 Al at 2.56, 1 Al at 2.58, 2 Al at 2.64, 1 Al at 2.67, 1 Al at 2.71, 1 Al at 2.75, 1 Al at 2.76", "distance_beyond_the_edge's_row_A": -0.09, "height_over_the_edge's_row_A": -0.19, "most_displaced_atom_of_the_slab": "Al, by 2.51 Å, with its neighbours 1 Mo at 2.58, 1 Al at 2.66, 1 Al at 2.69 Å", "adatom's_Hirshfeld_moment_muB": 0.0, "change_in_the_work_function_eV": 0.08, "atoms_around_the_adatom_A": "Mo 0.00 0.00 0.00; Al -0.04 -1.03 -2.34; Al 0.93 2.37 0.47; Al -1.40 1.49 -1.67; Al 1.39 -2.24 -0.18; Al -1.42 -2.26 -0.16; Al 1.37 1.31 -1.94; Al 2.74 0.13 0.20; Al -2.74 0.08 0.27; Al -2.85 -0.97 -2.31; Al 2.83 -1.02 -2.35"}}, "clean_surface": {"work_function_eV": {"r²SCAN+rVV10": 4.13, "PBEsol": 4.11, "RPBE": 3.99}}, "free_atom": {"moment_muB": {"r²SCAN+rVV10": 6.0, "PBEsol": 6.0, "RPBE": 6.0}}, "notes_on_the_results": {"doubts": ["The search met a structure in which the atom has gone beneath the surface, or displaced or reacted with its atoms, and which is 1.39 eV lower in r²SCAN+rVV10, 1.54 eV lower in PBEsol and 1.40 eV lower in RPBE. So any barriers are those of a metastable adatom, and the barrier to that structure, which wasn't calculated, may be lower.", "In r²SCAN+rVV10, PBEsol and RPBE a path between sites leads down into a rearranged structure, on the corrected potential. It wasn't counted as a hop, so the atom may well sink or react before it hops, and no rates are given.", "The methods give the adatom unlike spins at its lowest site, with 1.3 μB in r²SCAN+rVV10, 0.0 μB in PBEsol and 0.0 μB in RPBE."]}, "run_times": ["r²SCAN+rVV10 relaxation of a bulk metal in the DFT code (1 atoms): 7 s on 8 vCPUs (AMD EPYC).", "r²SCAN+rVV10 relaxation of a clean slab (96 atoms): 130 s on 16 vCPUs (AMD EPYC).", "search for sites and paths on the learned potential PET-MAD-S v1.6.0 (97 atoms): 1,542 s on 8 vCPUs (AMD EPYC).", "r²SCAN+rVV10 single points that steer the search in the DFT code, 14 runs (97 atoms): 96 to 457 s each on 16 vCPUs (AMD EPYC, Intel Xeon, Intel Xeon 6975P-C).", "search for sites and paths on the learned potential PET-OMat-S v1.0.0, corrected to the DFT points so far (97 atoms): 339 s on 16 vCPUs (Intel Xeon).", "search for sites and paths on the learned potential PET-OMat-S v1.0.0, corrected to the DFT points so far, 33 runs (97 atoms): 120 to 1,610 s each on 8 vCPUs (AMD EPYC, Intel Xeon).", "r²SCAN+rVV10 points that settle a minimum, and its search for lower states, in the DFT code, 4 runs (97 atoms): 162 to 695 s each on 16 vCPUs (AMD EPYC, Intel Xeon).", "r²SCAN+rVV10 points that settle a saddle, and its search for lower states, in the DFT code, 5 runs (97 atoms): 290 to 1,300 s each on 16 vCPUs (AMD EPYC, AMD EPYC 9755, Intel Xeon, Intel Xeon 6975P-C).", "r²SCAN+rVV10 single point of a clean slab, with the search for lower states, in the DFT code (96 atoms): 420 s on 16 vCPUs (Intel Xeon Platinum 8488C).", "r²SCAN+rVV10 states of a free atom in the DFT code (1 atoms): 25 s on 8 vCPUs (AMD EPYC).", "r²SCAN+rVV10 single points for the adatom's vibrations in the DFT code, 2 runs (97 atoms): 607 to 610 s each on 16 vCPUs (Intel Xeon).", "PBEsol relaxation of a bulk metal in the DFT code (1 atoms): 5 s on 8 vCPUs (AMD EPYC).", "PBEsol relaxation of a clean slab, 2 runs (96 atoms): 25 to 84 s each on 16 vCPUs (AMD EPYC).", "PBEsol single point of a clean slab, with the search for lower states, in the DFT code (96 atoms): 185 s on 16 vCPUs (Intel Xeon 6975P-C).", "PBEsol states of a free atom in the DFT code (1 atoms): 10 s on 8 vCPUs (AMD EPYC).", "PBEsol points that settle a minimum, and its search for lower states, in the DFT code, 5 runs (97 atoms): 223 to 529 s each on 16 vCPUs (AMD EPYC, Intel Xeon, Intel Xeon 6975P-C).", "PBEsol points that settle a saddle, and its search for lower states, in the DFT code, 6 runs (97 atoms): 376 to 1,141 s each on 16 vCPUs (AMD EPYC, AMD EPYC 9755, Intel Xeon).", "PBEsol single points that steer the search in the DFT code, 3 runs (97 atoms): 44 to 214 s each on 16 vCPUs (AMD EPYC, AMD EPYC 9755, Intel Xeon).", "RPBE relaxation of a bulk metal in the DFT code (1 atoms): 6 s on 8 vCPUs (AMD EPYC).", "RPBE relaxation of a clean slab, 2 runs (96 atoms): 47 to 169 s each on 16 vCPUs (Intel Xeon, Intel Xeon 6975P-C).", "RPBE single point of a clean slab, with the search for lower states, in the DFT code (96 atoms): 133 s on 16 vCPUs (AMD EPYC).", "RPBE states of a free atom in the DFT code (1 atoms): 9 s on 8 vCPUs (AMD EPYC).", "RPBE points that settle a minimum, and its search for lower states, in the DFT code, 6 runs (97 atoms): 163 to 609 s each on 16 vCPUs (AMD EPYC 9755, Intel Xeon, Intel Xeon 6975P-C, Intel Xeon Platinum 8488C).", "RPBE points that settle a saddle, and its search for lower states, in the DFT code, 7 runs (97 atoms): 273 to 628 s each on 16 vCPUs (AMD EPYC, AMD EPYC 9755, Intel Xeon 6975P-C).", "RPBE single points that steer the search in the DFT code, 5 runs (97 atoms): 66 to 163 s each on 16 vCPUs (AMD EPYC, Intel Xeon, Intel Xeon 6975P-C).", "r²SCAN+rVV10 single points for the adatom's vibrations in the DFT code (97 atoms): 28 s on one H100.", "PBEsol points that settle a saddle, and its search for lower states, in the DFT code, 3 runs (97 atoms): 32 to 45 s each on one H100.", "PBEsol single points that steer the search in the DFT code, 4 runs (97 atoms): 12 to 23 s each on one H100.", "PBEsol points that settle a minimum, and its search for lower states, in the DFT code, 3 runs (97 atoms): 21 to 29 s each on one H100.", "RPBE points that settle a saddle, and its search for lower states, in the DFT code, 8 runs (97 atoms): 27 to 76 s each on one H100.", "RPBE single points that steer the search in the DFT code, 7 runs (97 atoms): 12 to 17 s each on one H100.", "RPBE points that settle a minimum, and its search for lower states, in the DFT code, 9 runs (97 atoms): 22 to 40 s each on one H100.", "r²SCAN+rVV10 points that settle a minimum, and its search for lower states, in the DFT code (97 atoms): 69 s on one H100."]}